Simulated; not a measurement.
{"series": "Wet etching by water, with 3 further water molecules: SiH₂ in a ring of SiH₂", "what_changes": "the ring's size", "about": "These values are gathered from the members' own records, and the series may have further members that aren't given here. A pair of members is compared in the methods that have both. The methods disagree on it if two put it in opposite orders, each by more than any stated margin, and it's otherwise too close to tell if one is within that margin. Signs are counted likewise. A percentage is null where the mean size is within the margin. Agreement between methods doesn't show that they're right.", "quantities": [{"quantity": "the free-energy barrier at 25 °C, in kJ/mol, as the largest rise from the separate reactants, their complex or an intermediate", "methods_and_checks": ["Each cluster is a free molecule, whose name gives the bond that breaks after a dash, or as atoms 1 and 2 of its SMILES, and one step's rate isn't a film's etch rate. The functionals' values are def2-TZVPD single points by PySCF 2.15.1, in SMD water unless another continuum is named, on B3LYP-D4's structures, which a learned potential proposed, and with B3LYP-D4's vibrations. Any CCSD(T) is Psi4 1.11's DLPNO, with MP2's correction to the basis limit and ωB97M-V's solvation. The separate reactants are the cluster alone, and the etchant with its waters, each at 1 mol/L but for water, which is pure. Every method's barrier is along the path whose top is the lowest found by ωB97M-V, though it may start from a minimum beside that path, and every method's highest free energy is on that same path, which needn't be the lowest by the other methods. These calculations missed their check against measurements. ωB97M-V's barriers are 13 kJ/mol (17%) off on average for molecules in water, and order 49 of 53 clearly different pairs rightly, but its differences are about as far off as the measured ones are large. Against films' etch rates it's 27 kJ/mol (30%) off for Si, Ge and their compounds, and 44 (54%) too low for metals' oxides. It orders only 24 of 35 clear pairs of films rightly, and wrongly makes nitride faster than silica in dilute HF, and Ge slower than Si in H₂O₂."], "members": [{"member": "SiH₂–SiH₂ in the ring SiH₂(SiH₂)₃", "note": "Direct.", "ωB97M-V": 89.1, "PBE0-D3(BJ)": 93.7, "r²SCAN-D4": 89.1, "LC-ωPBE-D3(BJ)": 105.7, "CCSD(T)": 103.4, "ωB97M-V in C-PCM": 99.8}, {"member": "SiH₂–SiH₂ in the ring SiH₂(SiH₂)₄", "note": "Direct.", "ωB97M-V": 116.2, "PBE0-D3(BJ)": 111.9, "r²SCAN-D4": 109.1, "LC-ωPBE-D3(BJ)": 125.3, "CCSD(T)": 136.1, "ωB97M-V in C-PCM": 128.0}, {"member": "SiH₂–SiH₂ in the ring SiH₂(SiH₂)₅", "note": "Associative.", "ωB97M-V": 130.2, "PBE0-D3(BJ)": 122.4, "r²SCAN-D4": 120.4, "LC-ωPBE-D3(BJ)": 139.6, "ωB97M-V in C-PCM": 144.6}], "agreement": {"margin": 4.0, "all methods": {"on_each_member's_sign": {"agree": 3, "disagree": 0}, "on_each_pair's_order": {"agree": 3, "disagree": 0}}, "PBE0-D3(BJ) against ωB97M-V": {"on_each_member's_sign": {"agree": 3, "disagree": 0}, "on_each_pair's_order": {"agree": 3, "disagree": 0}, "mean_difference": -2.5, "mean_absolute_difference_as_percent_of_the_mean_size": 5.0, "mean_absolute_difference_in_changes_between_members_as_percent_of_their_mean_size": 30.2}, "r²SCAN-D4 against ωB97M-V": {"on_each_member's_sign": {"agree": 3, "disagree": 0}, "on_each_pair's_order": {"agree": 3, "disagree": 0}, "mean_difference": -5.63, "mean_absolute_difference_as_percent_of_the_mean_size": 5.0, "mean_absolute_difference_in_changes_between_members_as_percent_of_their_mean_size": 23.8}, "LC-ωPBE-D3(BJ) against ωB97M-V": {"on_each_member's_sign": {"agree": 3, "disagree": 0}, "on_each_pair's_order": {"agree": 3, "disagree": 0}, "mean_difference": 11.7, "mean_absolute_difference_as_percent_of_the_mean_size": 10.5, "mean_absolute_difference_in_changes_between_members_as_percent_of_their_mean_size": 18.2}, "ωB97M-V in C-PCM against ωB97M-V": {"on_each_member's_sign": {"agree": 3, "disagree": 0}, "on_each_pair's_order": {"agree": 3, "disagree": 0}, "mean_difference": 12.3, "mean_absolute_difference_as_percent_of_the_mean_size": 11.0, "mean_absolute_difference_in_changes_between_members_as_percent_of_their_mean_size": 9.0}, "CCSD(T) against ωB97M-V": {"on_each_member's_sign": {"agree": 2, "disagree": 0}, "on_each_pair's_order": {"agree": 1, "disagree": 0}, "mean_difference": 17.1, "mean_absolute_difference_as_percent_of_the_mean_size": 16.7, "mean_absolute_difference_in_changes_between_members_as_percent_of_their_mean_size": 20.7}}}, {"quantity": "the path's highest free energy above the separate reactants at 25 °C, in kJ/mol", "methods_and_checks": ["Each cluster is a free molecule, whose name gives the bond that breaks after a dash, or as atoms 1 and 2 of its SMILES, and one step's rate isn't a film's etch rate. The functionals' values are def2-TZVPD single points by PySCF 2.15.1, in SMD water unless another continuum is named, on B3LYP-D4's structures, which a learned potential proposed, and with B3LYP-D4's vibrations. Any CCSD(T) is Psi4 1.11's DLPNO, with MP2's correction to the basis limit and ωB97M-V's solvation. The separate reactants are the cluster alone, and the etchant with its waters, each at 1 mol/L but for water, which is pure. Every method's barrier is along the path whose top is the lowest found by ωB97M-V, though it may start from a minimum beside that path, and every method's highest free energy is on that same path, which needn't be the lowest by the other methods. These calculations missed their check against measurements. ωB97M-V's barriers are 13 kJ/mol (17%) off on average for molecules in water, and order 49 of 53 clearly different pairs rightly, but its differences are about as far off as the measured ones are large. Against films' etch rates it's 27 kJ/mol (30%) off for Si, Ge and their compounds, and 44 (54%) too low for metals' oxides. It orders only 24 of 35 clear pairs of films rightly, and wrongly makes nitride faster than silica in dilute HF, and Ge slower than Si in H₂O₂."], "members": [{"member": "SiH₂–SiH₂ in the ring SiH₂(SiH₂)₃", "ωB97M-V": 89.1, "PBE0-D3(BJ)": 93.7, "r²SCAN-D4": 89.1, "LC-ωPBE-D3(BJ)": 105.7, "CCSD(T)": 103.4, "ωB97M-V in C-PCM": 99.8}, {"member": "SiH₂–SiH₂ in the ring SiH₂(SiH₂)₄", "ωB97M-V": 116.2, "PBE0-D3(BJ)": 111.9, "r²SCAN-D4": 109.1, "LC-ωPBE-D3(BJ)": 125.3, "CCSD(T)": 136.1, "ωB97M-V in C-PCM": 128.0}, {"member": "SiH₂–SiH₂ in the ring SiH₂(SiH₂)₅", "ωB97M-V": 130.2, "PBE0-D3(BJ)": 122.4, "r²SCAN-D4": 120.4, "LC-ωPBE-D3(BJ)": 139.6, "ωB97M-V in C-PCM": 144.6}], "agreement": {"margin": 4.0, "all methods": {"on_each_member's_sign": {"agree": 3, "disagree": 0}, "on_each_pair's_order": {"agree": 3, "disagree": 0}}, "PBE0-D3(BJ) against ωB97M-V": {"on_each_member's_sign": {"agree": 3, "disagree": 0}, "on_each_pair's_order": {"agree": 3, "disagree": 0}, "mean_difference": -2.5, "mean_absolute_difference_as_percent_of_the_mean_size": 5.0, "mean_absolute_difference_in_changes_between_members_as_percent_of_their_mean_size": 30.2}, "r²SCAN-D4 against ωB97M-V": {"on_each_member's_sign": {"agree": 3, "disagree": 0}, "on_each_pair's_order": {"agree": 3, "disagree": 0}, "mean_difference": -5.63, "mean_absolute_difference_as_percent_of_the_mean_size": 5.0, "mean_absolute_difference_in_changes_between_members_as_percent_of_their_mean_size": 23.8}, "LC-ωPBE-D3(BJ) against ωB97M-V": {"on_each_member's_sign": {"agree": 3, "disagree": 0}, "on_each_pair's_order": {"agree": 3, "disagree": 0}, "mean_difference": 11.7, "mean_absolute_difference_as_percent_of_the_mean_size": 10.5, "mean_absolute_difference_in_changes_between_members_as_percent_of_their_mean_size": 18.2}, "ωB97M-V in C-PCM against ωB97M-V": {"on_each_member's_sign": {"agree": 3, "disagree": 0}, "on_each_pair's_order": {"agree": 3, "disagree": 0}, "mean_difference": 12.3, "mean_absolute_difference_as_percent_of_the_mean_size": 11.0, "mean_absolute_difference_in_changes_between_members_as_percent_of_their_mean_size": 9.0}, "CCSD(T) against ωB97M-V": {"on_each_member's_sign": {"agree": 2, "disagree": 0}, "on_each_pair's_order": {"agree": 1, "disagree": 0}, "mean_difference": 17.1, "mean_absolute_difference_as_percent_of_the_mean_size": 16.7, "mean_absolute_difference_in_changes_between_members_as_percent_of_their_mean_size": 20.7}}}, {"quantity": "the free energy of the whole reaction with the neutral reagent, between separate molecules with no explicit water at 25 °C, in kJ/mol", "methods_and_checks": ["Each cluster is a free molecule, whose name gives the bond that breaks after a dash, or as atoms 1 and 2 of its SMILES, and one step's rate isn't a film's etch rate. The functionals' values are def2-TZVPD single points by PySCF 2.15.1, in SMD water unless another continuum is named, on B3LYP-D4's structures, which a learned potential proposed, and with B3LYP-D4's vibrations. Any CCSD(T) is Psi4 1.11's DLPNO, with MP2's correction to the basis limit and ωB97M-V's solvation. The separate reactants are the cluster alone, and the etchant with its waters, each at 1 mol/L but for water, which is pure.", "Against eight measured equilibria, ωB97M-V's net reactions are 28 kJ/mol (109%) too favourable for the four in which HF replaces a borate's OH, and 6 (47%) off on average for the rest."], "members": [{"member": "SiH₂–SiH₂ in the ring SiH₂(SiH₂)₃", "ωB97M-V": -95.0, "PBE0-D3(BJ)": -78.5, "r²SCAN-D4": -90.6, "LC-ωPBE-D3(BJ)": -89.0, "CCSD(T)": -89.4, "ωB97M-V in C-PCM": -96.9}, {"member": "SiH₂–SiH₂ in the ring SiH₂(SiH₂)₄", "ωB97M-V": -53.0, "PBE0-D3(BJ)": -34.1, "r²SCAN-D4": -46.5, "LC-ωPBE-D3(BJ)": -42.1, "CCSD(T)": -44.7, "ωB97M-V in C-PCM": -54.6}, {"member": "SiH₂–SiH₂ in the ring SiH₂(SiH₂)₅", "ωB97M-V": -40.9, "PBE0-D3(BJ)": -21.3, "r²SCAN-D4": -32.5, "LC-ωPBE-D3(BJ)": -28.7, "CCSD(T)": -31.7, "ωB97M-V in C-PCM": -41.5}], "agreement": {"margin": 4.0, "all methods": {"on_each_member's_sign": {"agree": 3, "disagree": 0}, "on_each_pair's_order": {"agree": 3, "disagree": 0}}, "PBE0-D3(BJ) against ωB97M-V": {"on_each_member's_sign": {"agree": 3, "disagree": 0}, "on_each_pair's_order": {"agree": 3, "disagree": 0}, "mean_difference": 18.3, "mean_absolute_difference_as_percent_of_the_mean_size": 29.1, "mean_absolute_difference_in_changes_between_members_as_percent_of_their_mean_size": 5.7}, "r²SCAN-D4 against ωB97M-V": {"on_each_member's_sign": {"agree": 3, "disagree": 0}, "on_each_pair's_order": {"agree": 3, "disagree": 0}, "mean_difference": 6.43, "mean_absolute_difference_as_percent_of_the_mean_size": 10.2, "mean_absolute_difference_in_changes_between_members_as_percent_of_their_mean_size": 7.4}, "LC-ωPBE-D3(BJ) against ωB97M-V": {"on_each_member's_sign": {"agree": 3, "disagree": 0}, "on_each_pair's_order": {"agree": 3, "disagree": 0}, "mean_difference": 9.7, "mean_absolute_difference_as_percent_of_the_mean_size": 15.4, "mean_absolute_difference_in_changes_between_members_as_percent_of_their_mean_size": 11.5}, "CCSD(T) against ωB97M-V": {"on_each_member's_sign": {"agree": 3, "disagree": 0}, "on_each_pair's_order": {"agree": 3, "disagree": 0}, "mean_difference": 7.7, "mean_absolute_difference_as_percent_of_the_mean_size": 12.2, "mean_absolute_difference_in_changes_between_members_as_percent_of_their_mean_size": 6.7}, "ωB97M-V in C-PCM against ωB97M-V": {"on_each_member's_sign": {"agree": 3, "disagree": 0}, "on_each_pair's_order": {"agree": 3, "disagree": 0}, "mean_difference": -1.37, "mean_absolute_difference_as_percent_of_the_mean_size": 2.2, "mean_absolute_difference_in_changes_between_members_as_percent_of_their_mean_size": 2.4}}}]}